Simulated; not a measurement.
{"formula": "Nb2P4O15", "space_group": "P2_1", "property": "elastic stiffness", "method": {"name": "r²SCAN, from the stresses under strains of about 1% with the atoms relaxed, at 0 K", "program": "dft", "known_error": "In our tests of r²SCAN on semiconductors and insulators without moments, the bulk modulus was typically 6% from the measured one (167 crystals), and the shear modulus 4%, mostly too high (57)."}, "notes": ["The constants are the independent ones, in Voigt's notation, with x along a and y in the plane of a and b.", "The first three moduli are a polycrystal's, as Hill's means of Reuss's and Voigt's bounds, and they give the sound speeds and the Debye temperature. The hydrostatic bulk modulus is a single crystal's, in the limit of zero pressure. The minimum conductivity is Cahill's estimate of what vibrations alone would carry in the same solid fully disordered, at high temperature, and isn't the crystal's.", "An elastically stable crystal can still have unstable vibrations.", "The remaining notes are on the crystal's structure and ground state.", "In a wide-gap oxide of Ti, V, Nb, Ta, Mo or W, the gap in r²SCAN is typically 0 to 15% below the measured edge of absorption, by our tests."], "caution": "Some of these results are doubtful; see the notes after them.", "structure": {"cell": {"a": 8.435, "b": 6.649, "c": 10.951, "beta": 105.79}, "sites": [["Nb", "2a", 0.1961, 0, 0.4017], ["Nb", "2a", 0.2158, 0.9766, 0.8975], ["P", "2a", 0.1732, 0.6731, 0.1432], ["P", "2a", 0.1901, 0.2971, 0.6577], ["P", "2a", 0.413, 0.6149, 0.6113], ["P", "2a", 0.4163, 0.3512, 0.1456], ["O", "2a", 0.0153, 0.5566, 0.094], ["O", "2a", 0.0355, 0.4152, 0.5983], ["O", "2a", 0.1606, 0.2149, 0.3159], ["O", "2a", 0.1707, 0.809, 0.7769], ["O", "2a", 0.1735, 0.809, 0.2534], ["O", "2a", 0.1993, 0.2271, 0.7909], ["O", "2a", 0.2193, 0.1273, 0.5739], ["O", "2a", 0.2218, 0.7826, 0.0376], ["O", "2a", 0.2815, 0.7108, 0.5113], ["O", "2a", 0.3089, 0.1986, 0.0661], ["O", "2a", 0.319, 0.5193, 0.1975], ["O", "2a", 0.3451, 0.4425, 0.6823], ["O", "2a", 0.4463, 0.0215, 0.4294], ["O", "2a", 0.464, 0.957, 0.9143], ["O", "2a", 0.4818, 0.7692, 0.7213]], "relaxed_in": "r²SCAN", "starting_structure": "a calculated one from the Materials Project"}, "values": {"bulk_modulus_GPa": 39.8, "shear_modulus_GPa": 34.6, "young_modulus_GPa": 80.4, "poisson_ratio": 0.16, "elastically_stable": true, "elastic_constants_GPa": {"C11": 149, "C12": 26.5, "C13": 17.8, "C22": 54.6, "C23": 26.2, "C33": 47.7, "C44": 51.0, "C55": 37.2, "C66": 52.9, "C15": -9.6, "C25": -4.2, "C35": -2.4, "C46": 6.7}, "density_g_per_cm3": 3.09, "hydrostatic_bulk_modulus_GPa": 36.0, "bulk_modulus_bounds_GPa": [36.0, 43.5], "shear_modulus_bounds_GPa": [28.9, 40.2], "universal_anisotropy_index": 2.2, "bulk_over_shear_modulus": 1.15, "young_moduli_along_x_y_z_GPa": [133, 38.1, 34.9], "linear_compressibilities_along_x_y_z_per_TPa": [3.42, 10.0, 14.3], "longitudinal_sound_speed_km_per_s": 5.27, "transverse_sound_speed_km_per_s": 3.35, "mean_sound_speed_km_per_s": 3.68, "debye_temperature_K": 454, "minimum_lattice_thermal_conductivity_W_per_m_K": 1.1}, "ground_state": {"method": "r²SCAN", "program": "dft", "energy_above_hull_meV_per_atom": 15, "magnetic_order": "none"}, "notes_on_the_results": {"notes": ["The crystal is so anisotropic that its polycrystal's shear modulus, and what follows from that, is only a rough guide.", "The remaining notes are on the crystal's structure and ground state.", "The crystal's relaxation began in space group P1 with 42 atoms in the primitive cell, and ended within 0.03 Å of the higher symmetry of space group P2_1."]}, "run_times": {"this_property": ["r²SCAN relaxation in a fixed cell for the elastic constants, 13 runs (42 atoms, 36 k-points): from 34 s (1 step) to 2.1 min (8 steps) on 16 vCPUs (AMD EPYC), summing to 22 min."]}}